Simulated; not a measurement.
{"formula": "Y3Sc5S8", "space_group": "R-3m", "property": "orbital make-up of the electronic states", "method": {"name": "r²SCAN, with Löwdin's projections of the states", "program": "our DFT code", "known_error": "In our tests on 61 crystals, our DFT code and VASP agreed within 0.05 eV on a centre and 1 point on a share nine times in ten, but another choice of orbitals often changes a share by 10 to 60% of itself, and typically moves a centre by 0.1 eV, or by 0.3 for an early metal's d and 0.7 for a metal's p."}, "notes": ["Our DFT code projects the states on free atoms' orbitals, made orthogonal by Löwdin's method, and our own script averages over energy, so counts and shares are approximate.", "A shell's centre is the mean energy of the middle 80% of its filled states, over all its element's atoms, and its marks are the means around their 10% and 90% points. Its count includes its share of the bonds, so a formally empty shell has one too.", "Energies are from the Fermi level, and states are counted down to −17 eV. A shell may have gaps between its marks, so its centre is a mean and needn't be a level. Weight in a distant band can pull a mark far out, and the centre too.", "Densities of states are of both spins, and are converged to about 5%, except beside narrow peaks and in dips. Those at the Fermi level are averaged over about 0.1 eV, so beside a steep edge they take in its tail.", "The rest of the states lies in shells that aren't named, such as most elements' outer s, or in no orbital, as between the atoms. Most metals' empty p shells aren't projected on, so their neighbours' counts and shares take in part of that weight.", "The d shells of Y and Sc are wide enough to take in part of the neighbours' states, so their weight in the filled states and at the Fermi level can be too high."], "values": {"filled_shells": {"Y 4d": {"electrons_per_atom": 2.2, "centre_eV": null, "lower_mark_eV": null, "upper_mark_eV": -0.4}, "Sc 3d": {"electrons_per_atom": 2.0, "centre_eV": -3.46, "lower_mark_eV": null, "upper_mark_eV": -0.2}, "S 3p": {"electrons_per_atom": 4.7, "centre_eV": -5.62, "lower_mark_eV": -6.9, "upper_mark_eV": -4.6}}, "states_at_the_fermi_level_per_eV_per_atom": 0.53, "mean_states_per_eV_per_atom_in_ranges_from_the_fermi_level": {"−1.5 to 0 eV": 0.29, "−0.3 to 0 eV": 0.47, "0 to 0.3 eV": 0.54, "0 to 1.5 eV": 0.86}, "shares_at_the_fermi_level_percent": {"Sc 3d": 61, "Y 4d": 24, "S 3p": 7, "the rest": 8}, "states_at_the_fermi_level_per_eV_per_atom_of_its_element": {"Y 4d": 0.67, "Sc 3d": 1.03, "S 3p": 0.073}}, "structure": {"cell": {"a": 7.548, "c": 18.46}, "sites": [["Y", "9d", 0.5, 0, 0.5], ["Sc", "3a", 0, 0, 0], ["Sc", "3b", 0, 0, 0.5], ["Sc", "9e", 0.5, 0, 0], ["S", "6c", 0, 0, 0.2555], ["S", "18h", 0.163, 0.837, 0.587]], "relaxed_in": "r²SCAN", "starting_structure": "a calculated one from the Alexandria database"}, "ground_state": {"method": "r²SCAN", "program": "our DFT code", "energy_above_hull_meV_per_atom": 28, "magnetic_order": "none"}, "notes_on_the_results": {"notes": ["Part of Y 4d lies far down, among the s bands, which pull its lower mark down to −12.4 eV, and can pull its centre too, which comes out at −4.54 eV, so neither is given as a value.", "Part of Sc 3d lies far down, among the s bands, which pull its lower mark down to −9.6 eV, so that isn't given as a value.", "Within 1.5 eV of the Fermi level the density of states, per eV and atom and averaged over about 0.1 eV, is highest (1.50) at the upper end of that range. Within 1.5 eV of the Fermi level it is lowest (0.14) at the lower end of that range."]}, "run_times": {"this_property": ["Our DFT code, r²SCAN single point with density of states (16 atoms, 6×6×6 k-mesh, 11×11×11 k-mesh for the density of states): 26 s on 16 vCPUs (AMD EPYC)."]}}